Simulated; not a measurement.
{"formula": "MnVSbO6", "space_group": "Pbcn", "property": "band gap and magnetic moments under pressure", "method": {"name": "r²SCAN+U (U = 1.7 eV on Mn and 1 eV on V), from cells of slightly less and more volume with the shape and atoms relaxed, at 0 K", "program": "dft", "known_error": "In our tests of r²SCAN on nine mostly stiff crystals without moments, the gap's dE/d ln V was on average 1.0 eV from the measured one and its dE/dP 7 meV per GPa, though a soft crystal's error per GPa can be many times that, and those tests say nothing of a magnet's slopes."}, "notes": ["The slopes leave out spin–orbit coupling, which can change them.", "The remaining notes are on the crystal's structure and ground state.", "In our tests on oxides of divalent Mn or Ni, the gap in r²SCAN with a U was mostly too narrow, by up to 1.8 eV.", "r²SCAN+U can choose the wrong magnetic order, or give one to a crystal that really has none."], "caution": "The crystal's structure or ground state is in some doubt; see the notes after the results.", "structure": {"cell": {"a": 4.658, "b": 17.191, "c": 4.96}, "sites": [["Mn", "4c", 0, 0.0583, 0.25], ["V", "4c", 0, 0.3983, 0.25], ["Sb", "4c", 0, 0.7184, 0.25], ["O", "8d", 0.204, 0.3673, 0.5573], ["O", "8d", 0.2453, 0.2947, 0.0752], ["O", "8d", 0.2485, 0.4571, 0.1111]], "relaxed_in": "r²SCAN+U (U = 1.7 eV on Mn and 1 eV on V)", "starting_structure": "a measured one from the Crystallography Open Database"}, "values": {"gap_slope_with_pressure_meV_per_GPa": -47.7, "gap_slope_with_log_volume_eV": 7.07, "least_direct_gap_slope_with_log_volume_eV": 7.83, "log_moment_slope_with_log_volume": -0.18, "hydrostatic_bulk_modulus_GPa": 148}, "ground_state": {"method": "r²SCAN+U", "program": "dft", "energy_above_hull_meV_per_atom": 0, "band_gap_eV": 1.22, "band_gap_with_spin_orbit_eV": 1.22, "magnetic_order": "ferromagnetic", "kind_of_order_is_decided_in_this_method": false}, "notes_on_the_results": {"notes": ["With 2% less and more volume (steps of 0.02 in ln V), and the shape and atoms relaxed, in the same magnetic order, the pressure changes by +3.11 and −2.82 GPa, which is a bulk modulus of 148 GPa. Each 1% of volume changes a by 0.36%, b by 0.46% and c by 0.18%.", "The r²SCAN+U gap changes by −145 meV when squeezed and by +138 meV when stretched, so dE/d ln V is 7.07 eV and dE/dP is −47.7 meV per GPa.", "The least direct gap changes by −159 meV when squeezed and by +154 meV when stretched, so its dE/d ln V is 7.83 eV and its dE/dP is −52.8 meV per GPa.", "The integral of the spin density's size, which is 0.57 μB per atom, changes by +0.38% when squeezed and by −0.34% when stretched, so d ln m/d ln V is −0.18. The net moment doesn't change.", "The remaining notes are on the crystal's structure and ground state.", "The magnetic order is undecided, since the lowest states are too close to rank with confidence."]}, "run_times": {"this_property": ["r²SCAN+U relaxation in a fixed cell, 6 runs (36 atoms, 112 k-points, spin-polarised): from 48 s (2 steps) to 3.0 min (7 steps) on 16 vCPUs (AMD EPYC), summing to 9.9 min.", "r²SCAN+U single point with band energies, 3 runs (36 atoms, 112 k-points, bands at 44 k-points, spin-polarised): 38 to 61 s each on 16 vCPUs (AMD EPYC), summing to 2.3 min.", "Together these used 3.3 vCPU-hours."]}}